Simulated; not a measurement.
{"formula": "PmF3", "space_group": "I4/mmm", "property": "electric field gradients and quadrupole couplings", "method": {"name": "r²SCAN", "program": "our DFT code", "known_error": "In our tests on 74 crystals, 83 quadrupole couplings of various elements lay typically 10% from the measured ones, and within 25% four times in five, though small ones can be far off."}, "notes": ["The gradients are for atoms at rest. Vzz is the tensor's principal value of largest size. A site's number counts its element's sites in the structure's order.", "The remaining notes are on the crystal's structure and ground state.", "Pm is calculated as trivalent, with its 4f electrons held in the core, so their moment and levels are left out. Its PAW file is pslibrary's, regenerated with an added f projector that was set by agreement with VASP.", "The gap in r²SCAN is usually too narrow, but the 4f levels that are left out, above all Pr's and Tb's, can really lie inside a wide gap, and make the real one narrower still."], "caution": "The crystal's structure or ground state is in some doubt; see the notes after the results.", "values": {"sites": {"Pm": {"Vzz_1e21_V_per_m2": null}, "F1": {"Vzz_1e21_V_per_m2": -7.37, "asymmetry": 0.0, "Vzz_axis": "along c"}, "F2": {"Vzz_1e21_V_per_m2": 2.88, "asymmetry": 0.0, "Vzz_axis": "along c"}}}, "structure": {"cell": {"a": 3.724, "c": 6.511}, "sites": [["Pm", "2a", 0, 0, 0], ["F", "2b", 0, 0, 0.5], ["F", "4d", 0, 0.5, 0.25]], "relaxed_in": "r²SCAN", "starting_structure": "a calculated one from the Materials Project"}, "ground_state": {"method": "r²SCAN", "program": "our DFT code", "energy_above_hull_meV_per_atom": 186, "magnetic_order_without_4f_moments": "none"}, "notes_on_the_results": {"notes": ["In 10²¹ V/m², Vzz comes out as −3.29 (asymmetry 0.00) at Pm. That isn't given as a value, since the 4f electrons are frozen as a round shell, which leaves out their own gradient.", "By Löwdin's projections, F1's p orbital along the axis of Vzz holds 1.94 electrons, and the two across it 1.85 each on average; F2's p orbital along the axis of Vzz holds 1.84 electrons, and the two across it 1.88 each on average. These counts move charge from anions to cations, so they compare only between sites with like neighbours, and to about 0.03 electron. In our tests an imbalance of under 0.2 electron followed the gradient poorly.", "The remaining notes are on the crystal's structure and ground state.", "The crystal lies 186 meV per atom above another structure of this formula, one built by analogy with a form of SmF₃, in space group Pnma."]}, "run_times": {"this_property": ["Our DFT code, r²SCAN single point with electric field gradients (4 atoms, 800 k-points): 4 s on 4 vCPUs (Intel Xeon).", "Our DFT code, r²SCAN single point (4 atoms, 800 k-points): 5 s on 4 vCPUs (Intel Xeon).", "Together these used 36 vCPU-seconds."]}}